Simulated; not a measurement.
{"material": "amorphous Ti₈₂Al₁₈ oxide", "nominal_atomic_percent": {"Al": 6.19, "O": 65.64, "Ti": 28.18}, "how_its_cells_were_made": "The learned potential PET-MAD-S 1.6 cooled 6 melts of about 99 atoms (starting temperature 2800 to 3200 K) at 62 to 210 K/ps, with its pressure corrected to DFT's, to 45% of their starting temperature, and then to 300 K in a few ps. VASP, in r²SCAN+rVV10 without spin, then relaxed each glass's atoms and volume at 0 K. Springs kept the hot anions from pairing. So fast a quench leaves more disorder than a real glass has, and the composition may really crystallise or unmix.", "cell": "Number 4 of 6. One cell's values scatter about the glass's.", "atoms_in_the_cell": {"Al": 6, "O": 65, "Ti": 28}, "structure": {"method": "A learned potential's quench, last relaxed in r²SCAN+rVV10 by our DFT code.", "cubic_cell_side_angstrom": 10.303, "positions_angstrom": {"Al": [[0.27, 3.39, 8.07], [1.59, 0.92, 7.88], [6.71, 5.81, 4.9], [6.74, 3.28, 2.85], [8.49, 5.12, 7.67], [2.89, 3.56, 6.49]], "O": [[1.28, 6.48, 5.52], [8.22, 6.94, 8.31], [3.02, 5.09, 7.39], [6.37, 8.56, 10.15], [5.7, 1.05, 9.78], [4.35, 4.03, 9.6], [5.19, 6.27, 9.07], [9.38, 8.97, 9.66], [9.04, 3.19, 7.0], [8.24, 5.59, 5.92], [7.88, 0.25, 1.03], [3.68, 1.3, 4.73], [0.29, 1.35, 3.86], [7.16, 2.76, 5.56], [0.5, 7.85, 7.87], [8.48, 7.79, 1.62], [1.6, 9.93, 9.29], [9.27, 2.25, 0.8], [0.98, 10.28, 6.51], [5.25, 3.14, 3.78], [1.38, 3.83, 9.56], [5.86, 9.12, 2.62], [4.42, 6.92, 0.99], [2.61, 7.26, 9.15], [2.7, 0.36, 2.65], [9.25, 8.52, 5.85], [5.0, 5.68, 4.27], [2.68, 3.68, 4.74], [1.85, 5.24, 1.12], [4.01, 9.54, 0.17], [4.65, 3.33, 6.64], [6.52, 8.71, 5.77], [6.02, 1.1, 7.05], [4.12, 8.7, 4.58], [8.31, 10.24, 8.01], [7.36, 4.78, 3.52], [2.29, 2.98, 2.32], [5.68, 6.21, 6.49], [9.14, 4.68, 1.48], [9.24, 4.34, 9.21], [7.88, 2.04, 9.11], [6.06, 0.5, 4.47], [1.58, 2.63, 7.09], [7.1, 5.96, 0.59], [7.26, 7.19, 3.88], [6.85, 4.4, 8.17], [0.11, 1.6, 8.75], [4.18, 4.55, 1.72], [9.82, 6.33, 3.55], [1.83, 8.33, 1.13], [6.53, 3.55, 1.1], [8.73, 9.81, 3.53], [4.89, 8.79, 7.94], [0.2, 5.2, 7.3], [3.36, 0.95, 7.85], [10.22, 6.69, 10.23], [8.93, 0.98, 5.78], [3.06, 7.64, 6.5], [8.14, 2.21, 3.19], [5.15, 1.09, 2.05], [0.33, 0.29, 1.18], [2.76, 6.48, 3.34], [10.24, 3.88, 4.66], [2.8, 1.73, 0.19], [1.22, 8.93, 4.15]], "Ti": [[5.18, 4.84, 7.79], [4.99, 7.96, 6.25], [4.51, 0.06, 3.44], [9.03, 8.47, 7.62], [4.35, 7.9, 9.59], [8.34, 6.2, 2.53], [2.29, 0.11, 0.81], [7.09, 9.04, 4.0], [2.67, 6.78, 1.58], [7.85, 1.67, 7.23], [0.91, 8.26, 9.68], [8.09, 3.38, 0.11], [5.38, 5.21, 0.43], [3.91, 4.54, 3.58], [9.17, 0.66, 9.72], [2.45, 7.79, 4.67], [10.27, 9.92, 5.12], [1.81, 6.46, 7.35], [10.0, 5.56, 5.18], [2.85, 3.52, 0.41], [0.17, 5.01, 0.31], [9.26, 0.82, 2.28], [2.11, 1.97, 3.7], [7.87, 7.57, 10.26], [5.43, 2.01, 5.39], [4.9, 0.37, 8.34], [6.0, 10.27, 0.9], [8.96, 2.58, 4.88]]}}, "density": {"method": "The volume that VASP's r²SCAN+rVV10 gave after the learned potential's quench.", "known_error": "It was 4% from the measured density (root mean square) in 45 oxide glasses and dense films.", "g_per_cm3": 3.86}, "thermal_conductivity": {"method": "Calculated by the harmonic theory of Allen and Feldman, in r²SCAN+rVV10 without spin, by our plane-wave PAW DFT code. That relaxed the cell's atoms again at its volume, to 0.003 eV/Å, and found its force constants by perturbation theory, at 500 eV and Γ. They were interpolated to 4×4×4 wavevectors, with the long-ranged forces of the Born charges. A mode's diffusivity sums its couplings to the others by the heat flux, and we gave that sum's delta function a Gaussian's standard deviation of 1.3 meV, which is four spacings of the lower half of the modes. The modes have Bose–Einstein statistics, and the structure is frozen at every temperature. Anharmonicity, the long free paths of sound waves, any electrons' heat and a film's interfaces are left out.", "known_error": "It usually reads low, and it failed its check on films. For about 55 bulk oxide glasses at room temperature, it gave a median 0.8 of the measured value, and 0.65 to 1.1 for eight in ten. About a quarter of those were measured as diffusivities, which we multiplied by our own heat capacities. For 19 oxide and nitride films the median was 0.8 too, but that range was 0.5 to 1.6, and it predicted the changes between one laboratory's films no better than assuming none. In–Zn and In–Ga–Zn oxides read 0.45 to 0.75, and no oxide of Hf or Zr could be checked. Other temperatures are nearly unchecked, and the cold values can be much lower still, as Si₃N₄'s was at 100 K.", "at_300_k_w_per_m_k": 1.21, "along_x_y_and_z_at_300_k_w_per_m_k": [1.21, 1.16, 1.25], "by_temperature_w_per_m_k": {"100 K": 0.518, "150 K": 0.779, "200 K": 0.971, "250 K": 1.11, "300 K": 1.21, "400 K": 1.33, "500 K": 1.4, "600 K": 1.45}}, "dielectric_response": {"method": "Perturbation theory in r²SCAN+rVV10 by our DFT code, on a shifted 2×2×2 mesh, with the ions' part from the harmonic modes at Γ. One soft mode can dominate that part in a cell.", "known_error": "These weren't themselves checked against measurements. In 356 oxide cells both constants were a median 2% above those of a method in VASP, whose static constant erred by about 25% against measured oxides. That one was 1.6 to 1.8 times too high for five of nine films with much La or Zr, and only 0.4 to 0.6 of the four highest measured constants, those of Nb₂O₅, SrTa₂O₆, LaLuO₃ and a bismuth borate.", "electronic_dielectric_constant": 5.17, "static_dielectric_constant": 27.9, "mean_born_charges_e": {"Al": 3.38, "O": -2.52, "Ti": 5.12}}, "notes_on_the_results": {"remarks": ["1 of the 6 melts showed Bragg peaks at first, and ended amorphous only when cooled again, faster."]}, "run_times": ["r²SCAN+rVV10 relaxation, perturbation theory with a field and Allen–Feldman sums in our DFT code (99 atoms): 522 s on 16 vCPUs (AMD EPYC)."]}